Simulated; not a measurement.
{"material": "amorphous InGaZnO₄", "defect": "Al in place of In", "method": "These results are calculated by density functional theory, in the hybrid HSE06 unless a key names another functional. The film is modelled by 6 periodic cells, with no surface, which were chosen from 8 for a low energy and a wide gap. First the learned potential PET-MAD-S 1.6 quenched them from the melt at about 60 K/ps, with springs to keep hot anions from pairing. r²SCAN then aged each by keeping whichever of over 100 local disturbances lowered it, and r²SCAN+rVV10 relaxed it to zero stress. Plain r²SCAN then relaxed its atoms once more. Each site is a random In atom of a cell. The film only relaxes about the defect, and isn't melted or annealed with it, so an impurity that was there during growth may be bonded otherwise. Our plane-wave PAW DFT code relaxed each charge at fixed volume and spin, first in r²SCAN (500 eV) from distorted starts and from the neighbouring charges' structures, and then in HSE06 (450 eV) from the best of those, at the k-point (¼, ¼, ¼), with Γ too for the band edges. Spin–orbit coupling and zero-point motion are left out. Charged cells have Kumagai and Oba's correction, and vertical levels that of Gake et al., both in our own code, with the film's dielectric constants from perturbation theory in r²SCAN, at Γ in one to three of its cells.", "known_error": "In our tests, mostly on vacancies, H and main-group guests in oxides and nitrides, a site's thermodynamic level in HSE06 moved by 0.05 eV in VASP at the same structures (root mean square), by 0.2 in a cell four times as large, and by 0.2 with 60% more starts, which moved a mean of six sites by 0.1. Most hardly moved, and a few by 1 eV or more. Those starts moved HSE06's vertical levels by 0.4 eV, and formation energies in both HSE06 and r²SCAN by 0.2, apart from two sites in Si₃N₄. Where we compared them, HSE06's gaps of such cells lay from about 1.5 eV under measured ones (SiO₂ and AlN) to about 1 over (Nb₂O₅), so whether a level near an edge is in a real film's gap isn't settled.", "check_against_measurements": "In HSE06, eleven vertical levels in amorphous oxides were 0.9 eV from measured absorption, photoemission and detrapping energies (root mean square), which misses our bar of 0.6, though an absorption also has the attraction that these leave out. The error in a change was 1.2 eV, against 2.1 for predicting none. HSE06's thermodynamic levels in two silicate glasses failed against redox potentials in melts: under 80% of pairs were in order, and changes were worse than predicting none. A melt compensates each charge and these cells don't, and the errors follow the defect's charge, by about 1 eV for each unit.", "definitions": "A level is the Fermi level at which two relaxed charges are equal in energy, whatever barrier lies between them. A vertical level keeps the atoms of its first charge, and has no attraction between electron and hole. Each method's edges are its own highest filled and lowest empty levels of the same cell with nothing added. They can be tail states, and they and the film's own traps can lie on the miscoordinated atoms that a fast quench leaves. U is the level at which a charge gains an electron less that at which it loses one. It is given only at sites where every carrier is on or beside the defect, and the spin on the Al changes in both steps with no bond between anions made or broken, so its mean needn't be the difference of the mean levels. A carrier counts as spread if under about half of it lies in a sphere of 15 atoms' volume. So small a cell can't hold a shallow, hydrogen-like state. A state with no unpaired electron is spin-restricted. Each method has its own state of each charge, which is the lowest that it found, except that one with a spread carrier has to be 0.7 eV lower to count, and one with a carrier trapped elsewhere 0.5 eV. Charges that weren't tried can be lower, as the film itself can trap further carriers. A bond is any contact within 0.45 Å of the covalent radii's sum that no third atom bridges at over 80°. Formation energies have the Fermi level at the method's own valence edge, and exchange atoms with fcc Al and tetragonal In. They leave out what the glass itself gained, where undoing the defect shows a gain. If the Al held all the change, its formal valence would be the charge plus 3. An atom's spin or share is that in its Voronoi cell.", "charges_tried": ["+1", "0", "−1"], "site": "2 of 6", "place_angstrom": [7.12, 6.26, 6.6], "bonds_of_the_In_that_was_there_in_r2scan": "O at 2.08, O at 2.08, O at 2.10, O at 2.16, O at 2.23, O at 2.27 Å", "the_host_cells_atoms_by_number_of_bonds_in_r2scan": {"Ga": {"4": 6, "5": 8, "6": 1}, "In": {"5": 10, "6": 5}, "O": {"3": 24, "4": 36}, "Zn": {"4": 9, "5": 6}}, "structure_before_relaxing_made_from_the_r2scan_host": {"lattice_angstrom": [[10.762, 0.066, 0.097], [0.063, 10.805, 0.177], [0.095, 0.18, 10.939]], "positions_angstrom": {"Ga1": [2.59, 1.94, 9.95], "Ga2": [9.46, 5.18, 1.3], "Ga3": [8.39, 5.13, 3.94], "Ga4": [1.26, 4.55, 8.1], "Ga5": [6.29, 9.72, 11.12], "Ga6": [4.01, 0.73, 1.12], "Ga7": [6.74, 2.55, 2.58], "Ga8": [10.68, 6.8, 5.81], "Ga9": [8.2, 8.57, 4.91], "Ga10": [0.87, 7.82, 10.65], "Ga11": [3.27, 10.95, 4.59], "Ga12": [10.82, 9.31, 8.26], "Ga13": [5.03, 8.96, 6.16], "Ga14": [10.84, 10.17, 5.41], "Ga15": [7.65, 3.0, 7.92], "In16": [9.28, 6.02, 9.02], "In17": [0.11, 2.49, 3.29], "In18": [4.53, 4.32, 8.61], "In19": [1.58, 4.73, 0.12], "In20": [3.79, 6.86, 1.08], "In21": [5.02, 1.25, 7.4], "In22": [2.47, 7.81, 7.76], "In23": [6.45, 4.66, 0.59], "In24": [5.58, 7.35, 9.18], "In25": [9.94, 1.98, 0.24], "In26": [10.5, 1.49, 8.12], "In27": [7.66, 9.73, 8.04], "In28": [9.11, 10.71, 2.88], "In29": [1.54, -0.77, 1.87], "O30": [0.79, 1.58, 9.8], "O31": [6.65, 2.2, 6.33], "O32": [8.01, 4.81, 7.81], "O33": [10.56, 5.55, 7.14], "O34": [3.7, 5.92, 4.23], "O35": [1.93, 3.27, 3.97], "O36": [2.5, 5.78, 7.56], "O37": [8.74, 2.41, 9.47], "O38": [5.19, 3.3, 3.35], "O39": [0.21, 6.23, 1.0], "O40": [3.24, 0.99, 2.78], "O41": [0.17, 4.73, 9.59], "O42": [0.91, 6.65, 4.17], "O43": [9.47, 10.35, 9.03], "O44": [1.7, 10.01, 4.28], "O45": [2.45, 6.85, 10.43], "O46": [6.78, 5.02, 4.88], "O47": [5.78, 6.3, 1.88], "O48": [5.98, 2.78, 8.81], "O49": [10.55, 3.63, 1.44], "O50": [3.52, 1.16, 5.84], "O51": [9.92, 0.97, 4.46], "O52": [4.34, 8.73, 8.19], "O53": [4.11, 3.74, 6.53], "O54": [4.89, 8.53, 10.82], "O55": [5.25, 6.01, 7.52], "O56": [10.02, 9.07, 4.0], "O57": [6.51, 7.97, 5.59], "O58": [0.98, 3.03, 7.03], "O59": [4.65, 9.75, 4.46], "O60": [8.87, 6.41, 2.65], "O61": [7.66, 8.47, 0.38], "O62": [3.41, 2.37, 0.53], "O63": [7.3, 1.08, 3.52], "O64": [8.87, 6.82, 5.34], "O65": [8.54, 0.46, 0.73], "O66": [9.07, 2.29, 6.86], "O67": [7.85, 4.05, 2.41], "O68": [2.81, 10.54, 0.41], "O69": [7.53, 7.61, 8.38], "O70": [5.66, 10.69, 1.51], "O71": [9.84, 4.11, 4.41], "O72": [6.04, 10.35, 6.89], "O73": [6.3, 2.59, 0.79], "O74": [10.92, 0.94, 1.97], "O75": [0.5, 8.24, 6.59], "O76": [1.64, 9.1, 9.21], "O77": [10.29, 7.79, 9.43], "O78": [2.63, 3.78, 9.35], "O79": [3.59, 0.92, 8.82], "O80": [8.37, 5.52, 10.86], "O81": [0.57, 10.71, 7.01], "O82": [2.87, 4.91, 1.76], "O83": [3.44, 7.96, 5.93], "O84": [5.09, 5.59, 10.27], "O85": [6.61, 10.75, 9.64], "O86": [8.71, 9.92, 6.14], "O87": [10.83, 8.96, 1.07], "O88": [7.55, 9.1, 3.23], "O89": [2.63, 8.15, 2.28], "Zn90": [9.31, 9.74, 10.92], "Zn91": [3.38, 3.04, 2.48], "Zn92": [2.5, 2.79, 5.85], "Zn93": [7.36, 7.53, 2.01], "Zn94": [2.01, 5.19, 3.55], "Zn95": [7.1, 1.61, 10.35], "Zn96": [2.75, 7.88, 4.16], "Zn97": [6.07, 10.35, 3.41], "Zn98": [5.56, 3.35, 5.28], "Zn99": [5.35, 5.39, 3.52], "Zn100": [10.04, 3.86, 6.28], "Zn101": [10.63, 7.55, 2.73], "Zn102": [8.13, 1.13, 5.47], "Zn103": [3.49, 9.87, 9.66], "Zn104": [3.84, 5.79, 6.11], "Al105": [7.12, 6.26, 6.6]}}, "gap_in_hse06_ev": 2.61, "gap_in_r2scan_ev": 1.39, "levels": [{"charges": "+1/0", "above_valence_edge_in_hse06_ev": 0.21, "below_conduction_edge_in_hse06_ev": 2.41, "above_valence_edge_in_r2scan_ev": -0.04, "notes_on_hse06": ["Here the spin changes on the atoms beside the Al, and hardly on the Al itself."]}, {"charges": "0/−1", "above_valence_edge_in_hse06_ev": null, "below_conduction_edge_in_hse06_ev": null, "notes_on_hse06": ["Here there is no value, as a carrier is spread over the cell at charge −1."]}], "vertical_levels": [{"from_charge": "+1", "to_charge": "0", "above_valence_edge_in_hse06_ev": 1.9, "below_conduction_edge_in_hse06_ev": 0.71}], "states_in_hse06": [{"charge": "+1", "unpaired_electrons": 1, "carriers": "on or beside the defect", "lowest_of_the_charges_tried_at_fermi_levels": "below 0.21 eV", "formation_energy_in_r2scan_ev": -3.69, "correction_included_in_hse06_ev": 0.01, "bonds_of_the_added_Al": "O at 1.85, O at 1.85, O at 1.89, O at 1.90, O at 2.06, O at 2.09 Å", "atoms_with_most_spin": [{"atom": "O57", "spin": 0.56, "from_the_added_atom_angstrom": 1.9, "bonds": "Al at 1.89, Ga at 1.96, Ga at 2.08 Å"}, {"atom": "O69", "spin": 0.45, "from_the_added_atom_angstrom": 2.1, "bonds": "Al at 2.09, In at 2.15, In at 2.17 Å"}], "other_minima": [{"uncorrected_energy_over_this_in_hse06_ev": -0.22, "unpaired_electrons": 1, "carriers": "some trapped elsewhere in the film"}, {"uncorrected_energy_over_this_in_hse06_ev": 0.26, "unpaired_electrons": 1}], "unpaired_electrons_tried_in_either_method": [1], "starts": {"HSE06": 3, "r²SCAN": 14}, "largest_force_ev_per_angstrom": 0.03, "relaxed_positions_of_atoms_that_moved_over_0.15_angstrom": {"Ga13": [4.95, 9.0, 6.29], "In16": [9.39, 5.86, 8.99], "In27": [7.64, 9.89, 8.03], "O32": [7.99, 4.99, 7.66], "O36": [2.67, 5.75, 7.66], "O40": [3.58, 1.09, 2.91], "O46": [6.8, 5.24, 5.02], "O55": [5.48, 5.96, 7.39], "O57": [6.56, 7.92, 5.96], "O64": [8.79, 6.85, 5.53], "O69": [7.39, 7.73, 8.04], "O88": [7.5, 9.06, 3.37], "Zn98": [5.65, 3.49, 5.32], "Zn100": [10.18, 3.84, 6.23]}}, {"charge": "0", "unpaired_electrons": 0, "lowest_of_the_charges_tried_at_fermi_levels": "above 0.21 eV", "formation_energy_in_r2scan_ev": -3.73, "bonds_of_the_added_Al": "O at 1.85, O at 1.85, O at 1.89, O at 1.96, O at 2.10, O at 2.12 Å", "unpaired_electrons_tried_in_either_method": [0], "starts": {"HSE06": 2, "r²SCAN": 7}, "largest_force_ev_per_angstrom": 0.009, "relaxed_positions_of_atoms_that_moved_over_0.15_angstrom": {"O32": [7.98, 4.95, 7.6], "O36": [2.64, 5.77, 7.65], "O40": [3.47, 1.05, 2.88], "O46": [6.79, 5.17, 5.03], "O55": [5.47, 5.98, 7.4], "O57": [6.53, 7.83, 5.75], "O64": [8.8, 6.8, 5.49]}}, {"charge": "−1", "unpaired_electrons": 1, "carriers": "some spread over the cell", "bonds_of_the_added_Al": "O at 1.85, O at 1.85, O at 1.89, O at 1.96, O at 2.09, O at 2.11 Å", "atoms_with_most_spin": [{"atom": "In17", "spin": 0.03, "from_the_added_atom_angstrom": 6.2, "bonds": "O at 2.08, O at 2.14, O at 2.14, O at 2.15, O at 2.22 Å"}], "unpaired_electrons_tried_in_either_method": [1], "starts": {"HSE06": 2, "r²SCAN": 8}, "largest_force_ev_per_angstrom": 0.013, "relaxed_positions_of_atoms_that_moved_over_0.15_angstrom": {"O32": [7.98, 4.95, 7.59], "O36": [2.64, 5.76, 7.65], "O40": [3.49, 1.06, 2.89], "O46": [6.79, 5.18, 5.03], "O55": [5.47, 5.98, 7.39], "O57": [6.53, 7.84, 5.75], "O64": [8.8, 6.81, 5.49], "O69": [7.56, 7.54, 8.24]}}]}